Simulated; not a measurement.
{"fragment": "Rh(CH2CHCHCH2)Cp", "formula": "RhC9H11", "covered_by": "(Cp)*, 3 in the cell, or 1.7 a nm²", "abbreviations": {"Cp": "cyclopentadienyl, C5H5"}, "face": "Rh(211)", "about": "Part of a network of reactions for the thermal atomic layer deposition of Rh on itself. The slab was cut from the crystal at rev-vdW-DF2's lattice (a = 3.811 Å), and is 8.4 Å thick, with its lowest 50% of atoms held. It has (111) terraces three atoms wide, between (100) steps. In rev-vdW-DF2's tests of this slab with Cl, CO and an adatom, a finer k-mesh than the energies' moved an energy of adsorption by up to 0.02 eV (1.3%), a wider cell (where the site was the same) by 0.006 eV (0.4%), and more held layers by 0.03 eV (1.7%), where the percentages are of those energies' mean size. The clean slab has no moment in rev-vdW-DF2, but r²SCAN+rVV10 has a magnetic state that is 2 meV an atom lower, which isn't used.", "method": "Plane-wave PAW DFT in our DFT code. rev-vdW-DF2 made the structures and vibrations, from starts that learned potentials proposed, and r²SCAN+rVV10, optB88-vdW and RPBE are single points on those structures. optB88-vdW is close kin to rev-vdW-DF2, so their agreement shows little. RPBE has no dispersion, so it binds large fragments too weakly, to the slab and to each other. A star marks what is adsorbed. Energies are electronic, with no zero-point energy unless they say so. PET-MAD ran with D3 dispersion. The slab is Rh120, with its lowest 60 atoms held, in a cell of 1.78 nm² by 25 Å, with a dipole correction. Its k-mesh is 2×2 shifted for structures and 2×2 shifted for energies, which are extrapolated from a Gaussian smearing of 0.2 eV. Each energy had a search for lower electronic states. rev-vdW-DF2's also tested for a magnet, and the other methods have spin only where it found one. In a bond or a structure the slab's atoms are marked (s) and the layer's (l), and z is from the slab's highest atom under the layer alone. Atoms count as bonded within 1.22 times the sum of their covalent radii plus 0.1 Å, and hollows of different stacking aren't told apart. Wavenumbers are with the slab held still, so by the reduced mass the stretch of a bond to one of its atoms is too low, by up to about half where that atom is much the lighter. The layer is held still too, so the stretch of a heavy atom's bond to one of its light atoms can be several times too low. The layer's copies are spectators, and whatever the equation names is added to them. Every structure has that same count, which stay whole on the slab but are arranged anew, and its energy is taken against the layer alone, as its own search arranged it, which needn't be the lowest way. What is added can squeeze the spectators into the rest of a small cell, which can cost more than on a wide face at this coverage. Only a metal atom that is added, bare or in a complex, may bond to spectators, and not if one of its ligands is their like. Any other bond to one counts as another species, and so as another step. Whether such a layer would form, or last at a process's temperature, isn't tested here.", "the_layer_alone_in_rev-vdW-DF2": {"copies_by_their_bonds": {"C to 1 Rh (×5)": 3}}, "known_errors": ["Against 9 binding energies of H, O and small molecules on Ru, Rh and Ir, derived from measurements, the mean absolute error was 0.33 eV (29% of the mean size) in rev-vdW-DF2, 0.49 (43%) in r²SCAN+rVV10, 0.33 (29%) in optB88-vdW and 0.29 (25%) in RPBE. In rev-vdW-DF2, all of them were too strong. RPBE's error is mostly that of NH₃ and two alkanes, which it binds too weakly or not at all. In rev-vdW-DF2, 7 differences between them of over 0.2 eV (0.61 on average) were 25% off, and 100% had the right sign. So rev-vdW-DF2 missed our pass mark (0.2 eV and 25%, with differences under 50% off and 85% right in sign). Trends between faces are barely tested. No measured case had a halogen, a precursor or a large ligand, or was on Mo or a compound.", "In all 26 whole reactions that were checked against tabulated enthalpies (of metal halides, carbonyls and RuO₄), all four methods put the way from the gaseous precursor to the film too far uphill, by a mean 1.6 to 1.9 eV a molecule (47% to 57% of the mean size). Their spread doesn't show this error, and how it's shared among the steps is unknown.", "That check is of clean faces. Among spectators only two values were checked, water's binding among O on Ru and CO's barrier to burning among O on Rh (with 0.44 of a layer, against the measured 0.5), and the mean absolute error was 0.18 eV (20% of the mean size) in rev-vdW-DF2, 0.33 (37%) in r²SCAN+rVV10, 0.18 (21%) in optB88-vdW and 0.27 (30%) in RPBE. These are too few for a pass.", "A lower arrangement may exist. A fragment that is no step's reactant has seldom had such a start.", "Of 161 random states and tops on covered faces, a search twice as long from another seed found one lower by over 0.1 eV for 29 (18%), by 1.12 eV at most, and only a higher one for 25. It found one for 1 of the 2 that had none.", "In 14 random cases with no spin in the narrower cells, VASP's r²SCAN+rVV10 gave the saddles' heights over their two ends within 0.008 eV of this program's on average (1.0% of their mean size), and 0.04 eV at worst."], "search": "The learned potential PET-MAD relaxed 56 starts, and then 32 changes to the lowest. The starts brought the free molecule down onto the layer or into a hole in it, or took its poses from the clean face, so a lower form may lie behind a barrier. Some were set aside, as it broke up (1 start). Another learned potential relaxed the lowest again. DFT relaxed 4 of the proposed structures.", "reaction": "Rh(CH2CHCHCH2)Cp(g) → Rh(CH2CHCHCH2)(Cp)*", "its_energy_eV": {"covered": {"rev-vdW-DF2": -2.74, "r²SCAN+rVV10": -3.33, "optB88-vdW": -2.72, "RPBE": 0.51, "range": "3.84 eV, 165% of their mean size (0.61 eV without RPBE)", "signs": "differ, but only by RPBE's"}, "clean": {"rev-vdW-DF2": -3.84, "r²SCAN+rVV10": -4.38, "optB88-vdW": -3.79, "RPBE": -1.25}}, "rise_from_the_clean_face_eV": {"rev-vdW-DF2": 1.1, "r²SCAN+rVV10": 1.05, "optB88-vdW": 1.07, "RPBE": 1.76, "range": "0.71 eV, 57% of their mean size (0.05 eV without RPBE)", "signs": "agree"}, "entrance": "PET-MAD pressed the molecule through the layer onto the slab and lifted it off in several ways, and DFT relaxed only the highest point of the lowest one or two, with the height of its centre held and springs that keep its bonds from stretching far, which can raise it. A point whose layer then moved by over 0.8 Å is passed over, so the easiest way in may be lower. It lay 5.1 Å from the slab, and at -0.33 eV against the free molecule in rev-vdW-DF2. So no clear barrier over the gas was seen, but the potential may hide one further in.", "in_rev-vdW-DF2": {"bonded": "Rh to 5 Rh; C to 1 Rh (×4); C to 2 Rh", "bonded_on_the_clean_face": "Rh to 5 Rh; C to 2 Rh; C to 1 Rh (×4)", "bonds_to_the_slab_Å": {"Rh1–Rh(s)": [2.62, 2.64, 2.65, 2.67, 2.7], "C2–Rh(s)": [2.12], "C5–Rh(s)": [2.27], "C7–Rh(s)": [2.18], "C12–Rh(s)": [2.13], "C14–Rh(s)": [2.32, 2.46]}, "own_bonds_Å": {"C2–C5": 1.45, "C5–C7": 1.43, "Rh1–C9": 2.13, "C7–C9": 1.47, "C12–C14": 1.47, "C14–C16": 1.43, "Rh1–C18": 2.32, "C16–C18": 1.41, "Rh1–C20": 2.2, "C12–C20": 1.47, "C18–C20": 1.45}, "bader_charge_e": -0.34, "bader_charges_e": {"Rh1": 0.21, "C2": -0.12, "C5": -0.1, "C7": -0.06, "C9": -0.1, "C12": -0.1, "C14": -0.15, "C16": -0.03, "C18": -0.09, "C20": -0.09}, "work_function_eV": {"the_layer_alone": 4.18, "with_it": 4.0}, "wavenumbers_cm-1": "74 85 110 121 142 146 162 183 194 209 268 280 332 334 359 449 471 547 575 584 607 625 683 707 753 768 792 827 834 838 865 900 930 941 957 989 1005 1010 1035 1047 1054 1143 1212 1239 1266 1296 1347 1358 1365 1373 1406 1422 2821 2897 2903 2965 2981 3030 3064 3067 3086 3107 3152", "to_the_nearest_spectators_Å": ["H4–H(l) 1.94", "H6–H(l) 1.96", "H6–H(l) 1.98"], "structure_Å": "Rh1 0.00 0.00 0.77; C2 2.82 4.21 1.90; H3 3.02 5.12 2.48; H4 3.29 3.34 2.34; C5 1.45 4.02 1.46; H6 0.85 4.94 1.36; C7 0.66 2.83 1.37; H8 -0.40 3.05 1.22; C9 0.89 1.51 1.99; H10 0.30 1.42 2.92; H11 1.95 1.28 2.18; C12 -1.90 -1.90 2.14; H13 -2.93 -1.92 2.48; C14 -1.11 -3.11 1.90; H15 -1.55 -4.13 2.06; C16 0.26 -2.80 2.15; H17 1.09 -3.49 2.03; C18 0.37 -1.44 2.55; H19 1.27 -1.01 2.98; C20 -0.95 -0.86 2.56; H21 -1.26 -0.03 3.19; Rh(s) -0.24 1.34 -1.46; Rh(s) 0.31 -1.34 -1.48; Rh(s) 2.13 0.42 -0.75; Rh(s) -2.38 0.89 -0.05; Rh(s) -1.90 -1.76 0.01; Rh(s) 3.54 4.79 -0.01; Rh(s) 1.56 3.07 -0.60; Rh(s) -1.35 -4.38 -0.03; H(l) 4.80 2.12 2.36; H(l) 1.65 6.51 2.21; H(l) -0.86 5.40 2.25"}, "run_times": ["a search for a fragment's layers with the learned potential PET-MAD (220 atoms): 8,551 s on 16 vCPUs (AMD EPYC).", "anneals by molecular dynamics, and relaxations with a learned potential, and not DFT (150 atoms): 144 s on one shared H100.", "relaxations with a learned potential, and not DFT, 2 runs (150 to 171 atoms): 2 s each on one shared H100.", "rev-vdW-DF2 relaxation of a slab in our DFT code, 9 runs (150 to 171 atoms): 359 to 1,028 s each on 16 vCPUs (AMD EPYC, Intel Xeon).", "rev-vdW-DF2 single point on a slab in our DFT code, with a search for lower electronic states, 8 runs (150 to 171 atoms): 117 to 1,702 s each on 16 vCPUs (AMD EPYC, Intel Xeon).", "a search for a fragment's poses with the learned potential PET-MAD (141 atoms): 1,648 s on 16 vCPUs (AMD EPYC).", "a search for a fragment's poses among spectators with the learned potential PET-MAD (171 atoms): 3,059 s on 16 vCPUs (Intel Xeon).", "r²SCAN+rVV10 single point on a slab in our DFT code, with a search for lower electronic states, 4 runs (150 to 171 atoms): 335 to 966 s each on 16 vCPUs (AMD EPYC, Intel Xeon).", "optB88-vdW single point on a slab in our DFT code, with a search for lower electronic states, 4 runs (150 to 171 atoms): 105 to 198 s each on 16 vCPUs (AMD EPYC, Intel Xeon).", "RPBE single point on a slab in our DFT code, with a search for lower electronic states, 4 runs (150 to 171 atoms): 65 to 175 s each on 16 vCPUs (AMD EPYC, Intel Xeon).", "rev-vdW-DF2 force constants of an adsorbate by finite differences in our DFT code, 4 runs (171 atoms): 1,852 to 5,775 s each on 16 vCPUs (Intel Xeon).", "rev-vdW-DF2 relaxation with a molecule's height held in our DFT code, with the learned potential PET-MAD choosing the steps, 2 runs (171 atoms): 444 to 757 s each on 16 vCPUs (AMD EPYC)."]}